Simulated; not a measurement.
{"formula": "FeSO4", "space_group": "Pnma", "property": "relaxed structure and ground state", "method": {"name": "PBE", "program": "VASP 6.6.1", "in_general": "The crystal is relaxed with density functional theory in VASP, a plane-wave PAW code, using PBE, a GGA functional, with spin. DFT starts from a learned potential's guess (PET-MAD or PET-OMat) where that lies near the starting structure, and from the starting structure too where the guess goes far. A few collinear magnetic orders are tried wherever a moment survives, and the relaxation keeps the starting symmetry unless such an order lowers it. All this is at 0 K, for perfectly ordered crystals, without zero-point energy, spin–orbit coupling, a Hubbard U or long-range dispersion forces. VASP gives the energies, forces and stresses, and our own optimiser moves the atoms and the cell, with the stress corrected for the finite cutoff."}, "values": {"volume_Å3_per_atom": 12.31, "density_g_per_cm3": 3.42, "formation_energy_eV_per_atom": -1.199, "band_gap_eV": 0.33, "least_direct_gap_eV": 0.33, "magnetic_order": "antiferromagnetic", "net_spin_moment_μB_per_formula_unit": 0.0, "largest_atomic_spin_moment_μB": 3.31}, "structure": {"cell": {"a": 8.778, "b": 6.893, "c": 4.882}, "sites": [["Fe", "4a", 0, 0, 0], ["S", "4c", 0.1762, 0.25, 0.4696], ["O", "4c", 0.1179, 0.25, 0.7574], ["O", "4c", 0.3488, 0.25, 0.4649], ["O", "8d", 0.1245, 0.0709, 0.3286]], "relaxed_in": "PBE", "starting_structure": "a measured one from the Crystallography Open Database", "before_relaxation": {"space_group": "Pnma", "cell": {"a": 8.704, "b": 6.801, "c": 4.787}, "sites": [["Fe", "4a", 0, 0, 0], ["S", "4c", 0.1782, 0.25, 0.4766], ["O", "4c", 0.1222, 0.25, 0.7681], ["O", "4c", 0.3496, 0.25, 0.4686], ["O", "8d", 0.1259, 0.0708, 0.3377]]}}, "measured": ["Measured at an unlisted temperature: a = 8.704 Å, b = 6.801 Å and c = 4.787 Å (Weil, Acta Crystallographica E, 2007; COD 2216658). The relaxed volume is 4.2% larger. In the measured cell, the relaxed fractional coordinates put every atom within 0.07 Å of its measured place."], "notes_on_the_results": {"notes": ["Relaxed FeSO₄: space group Pnma, 24 atoms in the primitive cell, 12.31 Å³ per atom, 3.42 g/cm³", "Neighbours: Fe has 6 O (2 at 2.00, 2 at 2.18 and 2 at 2.33 Å) [FeO₆ octahedron, uneven bonds, angles 74 to 106°]. S has 4 O (2 at 1.48, 1 at 1.50 and 1 at 1.52 Å). O1 has 1 S at 1.50 Å and 2 Fe at 2.33 Å. O2 has 1 S at 1.52 Å and 2 Fe at 2.18 Å. O3 has 1 S at 1.48 Å and 1 Fe at 2.00 Å (S–O–Fe 138°). The shortest Fe–Fe distance is 3.45 Å.", "Formation energy: −1.199 eV per atom, from ferromagnetic bcc Fe (space group Im-3m), orthorhombic S₈ (space group Fddd) and O₂ molecules.", "Magnetism: antiferromagnetic, with no net moment. Spins are parallel out to 4.88 Å, and opposed in all of the Fe–Fe pairs at 5.02 Å and in none at 5.98 Å. The spins form alternating (100) layers, 4.4 Å apart. The moments within atomic spheres, whose radii are about 0.4 of each atom's shortest bond and so grow with it, are Fe ±3.31, O1 ±0.04, O2 ±0.04, O3 ±0.04 μB.", "No state is clearly lower than this one, of those found from 13 collinear starts. On the structure relaxed from parallel spins, rougher runs with fewer k-points give the states these energies in meV per Fe, by the share of Fe–Fe pairs that are opposed: none at 3.45 Å, all at 4.88 Å and half at 5.02 Å, −12.3; this order (none at 3.45 Å, none at 4.88 Å and all at 5.02 Å), −10.1; all at 3.45 Å, none at 4.88 Å and none at 5.02 Å, −5.8; none at 3.45 Å, none at 4.88 Å and half at 5.02 Å, −5.3; parallel, 0. With the full k-points, and relaxed only where that promised a gain, this state lies 10.1 meV per Fe below parallel spins. Relaxing this order promised next to no gain, so its structure is the one to which the parallel start relaxed. The list leaves out further states, from −4.1 up.", "Band gap (PBE): 0.33 eV, direct, at the zone-boundary point k = (0, 0, 0.5). The valence bands are as high at the zone-boundary point k = (0.5, 0, 0.5), to within 0.01 eV. Here k is in the reciprocal axes of the conventional cell."]}, "run_times": {"this_calculation": ["VASP, PBE single point, 20 runs: from 42 s (24 atoms, 36 k-points, light settings) to 16 min (48 atoms, 48 k-points, spin-polarised) on 32 vCPUs, summing to 1.8 h.", "The learned potential PET-OMat, finite-difference Hessian to precondition DFT's relaxation (24 atoms): 9 s on 4 vCPUs (Intel Xeon).", "VASP, PBE relaxation (24 atoms, 36 k-points, spin-polarised, 3 steps): 7.5 min on 32 vCPUs (AMD EPYC).", "VASP, PBE single point with band energies (24 atoms, 96 k-points, bands at 185 k-points, spin-polarised): 19 min on 32 vCPUs (Intel Xeon).", "Together these used 73 vCPU-hours."]}}